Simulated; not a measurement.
{"formula": "Rb3LiCe2O6", "space_group": "C2/m", "property": "band gap", "method": {"name": "HSE06, without phonons or spin–orbit coupling, but for the values that name the coupling", "program": "dft", "known_error": "In our three tests on gaps that end in an empty f level, HSE06 without spin–orbit coupling lay 0 to 1.1 eV above the measured optical gap."}, "notes": ["The change that spin–orbit coupling makes to the gap is from HSE06 made self-consistent with it.", "Coordinates of k are in the reciprocal axes of the conventional cell."], "structure": {"cell": {"a": 6.075, "b": 10.652, "c": 6.748, "beta": 106.84}, "sites": [["Rb", "2a", 0, 0, 0], ["Rb", "4g", 0, 0.3441, 0], ["Li", "2d", 0, 0.5, 0.5], ["Ce", "4h", 0, 0.1664, 0.5], ["O", "4i", 0.2032, 0, 0.6736], ["O", "8j", 0.243, 0.3172, 0.684]], "relaxed_in": "r²SCAN", "starting_structure": "a calculated one from the Alexandria database"}, "values": {"band_gap_eV": 4.26, "gap_type": "indirect", "valence_top_at": "zone-boundary point k = (0.5, 0.5, 0)", "conduction_bottom_at": "zone-boundary point k = (0, 0, 0.5)", "least_direct_gap_eV": 4.35, "least_direct_gap_at": "zone-boundary point k = (0, 0, 0.5)", "band_gap_with_spin_orbit_eV": 4.19, "least_direct_gap_with_spin_orbit_eV": 4.24}, "ground_state": {"method": "r²SCAN", "program": "dft", "energy_above_hull_meV_per_atom": 49, "band_gap_eV": 2.64, "magnetic_order": "none"}, "run_times": {"this_property": ["HSE06 single point with band energies (12 atoms, 45 k-points, bands at 7 k-points): 53 s on 16 vCPUs (Intel Xeon).", "r²SCAN+SOC single point with band energies (12 atoms, 30 k-points, with a search for the band edges over many further k-points): 11 s on 16 vCPUs (AMD EPYC).", "HSE06+SOC single point with band energies (12 atoms, 45 k-points, bands at 3 k-points): 5.8 min on 16 vCPUs (Intel Xeon).", "Together these used 1.8 vCPU-hours."]}}